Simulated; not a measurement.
{"formula": "TlPbYBr6", "space_group": "P-31c", "property": "band gap", "method": {"name": "HSE06, without phonons or spin–orbit coupling, but for the values that name the coupling", "program": "dft", "known_error": "In our tests on ten halides of Tl or Pb, HSE06 without spin–orbit coupling missed the measured gap by 0.3 eV on average, either way."}, "notes": ["The change that spin–orbit coupling makes to the gap is from HSE06 made self-consistent with it.", "In our tests on five halides of Tl or Pb, HSE06's gap with the coupling was 0.4 to 1.0 eV narrower than the measured one."], "structure": {"cell": {"a": 7.558, "c": 13.438}, "sites": [["Tl", "2b", 0, 0, 0], ["Pb", "2c", "1/3", "2/3", 0.25], ["Y", "2d", "2/3", "1/3", 0.25], ["Br", "12i", 0.022, 0.3781, 0.6283]], "relaxed_in": "r²SCAN+rVV10", "starting_structure": "a calculated one from the Alexandria database"}, "values": {"band_gap_eV": 4.32, "gap_type": "direct", "valence_top_at": "Γ", "conduction_bottom_at": "Γ", "least_direct_gap_eV": 4.32, "band_gap_with_spin_orbit_eV": 3.57, "least_direct_gap_with_spin_orbit_eV": 3.57}, "ground_state": {"method": "r²SCAN+rVV10", "program": "dft", "energy_above_hull_meV_per_atom": 37, "band_gap_eV": 3.87, "band_gap_with_spin_orbit_eV": 3.12, "magnetic_order": "none"}, "run_times": {"this_property": ["HSE06 single point with band energies (18 atoms, 12 k-points, bands at 3 k-points): 24 s on 16 vCPUs (AMD EPYC).", "HSE06 single point (18 atoms, 12 k-points): 12 s on 16 vCPUs (AMD EPYC).", "HSE06+SOC single point (18 atoms, 12 k-points): 52 s on 32 vCPUs (Intel Xeon).", "Together these used 37 vCPU-minutes."]}}